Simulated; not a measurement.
{"formula": "BaSr3Bi2O", "space_group": "I4mm", "property": "band gap", "method": {"name": "HSE06, without phonons or spin–orbit coupling, but for the values that name the coupling", "program": "dft", "known_error": "In our tests on 56 compounds of Tl, Pb or Bi, HSE06 without spin–orbit coupling missed the measured gap by 0.5 eV on average, and was usually too wide."}, "notes": ["The change that spin–orbit coupling makes to the gap is from HSE06 made self-consistent with it.", "The gap with the coupling is the one to compare with measurement.", "In our tests on 16 gaps under 4 eV, HSE06 with the coupling was 0.2 eV narrower than measured on average, and it can be 1 eV narrower in an ionic crystal.", "Coordinates of k are in the reciprocal axes of the conventional cell.", "The remaining notes are on the crystal's structure and ground state.", "The ground state's two gaps alone don't show whether spin–orbit coupling has inverted the bands."], "values": {"band_gap_eV": 1.25, "gap_type": "direct", "valence_top_at": "zone-boundary point k = (0, 0, 1)", "conduction_bottom_at": "zone-boundary point k = (0, 0, 1)", "least_direct_gap_eV": 1.25, "band_gap_with_spin_orbit_eV": 0.67, "least_direct_gap_with_spin_orbit_eV": 0.67}, "structure": {"cell": {"a": 5.041, "c": 17.966}, "sites": [["Ba", "2a", 0, 0, 0], ["Sr", "2a", 0, 0, 0.3346], ["Sr", "4b", 0, 0.5, 0.1768], ["Bi", "2a", 0, 0, 0.5391], ["Bi", "2a", 0, 0, 0.8094], ["O", "2a", 0, 0, 0.1913]], "relaxed_in": "r²SCAN+rVV10", "starting_structure": "a calculated one, made by putting other elements into a structure from the Materials Project or the Crystallography Open Database and relaxing it with the learned potential PET-OMat"}, "ground_state": {"method": "r²SCAN+rVV10", "program": "dft", "energy_above_hull_meV_per_atom": 0, "band_gap_eV": 1.04, "band_gap_with_spin_orbit_eV": 0.52, "magnetic_order": "none"}, "run_times": {"this_property": ["HSE06 single point (7 atoms, 64 k-points): 14 s on 16 vCPUs (AMD EPYC).", "HSE06+SOC single point (7 atoms, 64 k-points): 65 s on 16 vCPUs (AMD EPYC).", "Together these used 21 vCPU-minutes."]}}